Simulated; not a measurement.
{"formula": "Li2UZr2S6", "space_group": "C2/m", "property": "orbital make-up of the electronic states", "method": {"name": "r²SCAN, with Löwdin's projections of the states", "program": "our DFT code", "known_error": "In our tests on 61 crystals, our DFT code and VASP agreed within 0.05 eV on a centre and 1 point on a share nine times in ten, but another choice of orbitals often changes a share by 10 to 60% of itself, and typically moves a centre by 0.1 eV, or by 0.3 for an early metal's d and 0.7 for a metal's p."}, "notes": ["Our DFT code projects the states on free atoms' orbitals, made orthogonal by Löwdin's method, and our own script averages over energy, so counts and shares are approximate.", "A shell's centre is the mean energy of the middle 80% of its filled states, over all its element's atoms, and its marks are the means around their 10% and 90% points. Its count includes its share of the bonds, so a formally empty shell has one too.", "Energies are from the Fermi level, and states are counted down to −12 eV, or −17 for U 6d, Zr 4d and S 3p. A shell may have gaps between its marks, so its centre is a mean and needn't be a level. Weight in a distant band can pull a mark far out, and the centre too.", "In reality the 5f states of U are much changed by spin–orbit coupling and by correlation, which are left out, so their figures are only a rough guide.", "Densities of states are of both spins, and are converged to about 5%, except beside narrow peaks and in dips. Those at the Fermi level are averaged over about 0.1 eV, so beside a steep edge they take in its tail.", "The rest of the states lies in shells that aren't named, such as most elements' outer s, or in no orbital, as between the atoms. Most metals' empty p shells aren't projected on, so their neighbours' counts and shares take in part of that weight.", "The d shell of U is wide enough to take in part of the neighbours' states, so its weight in the filled states and at the Fermi level can be too high.", "The remaining notes are on the crystal's structure and ground state.", "A partly filled 5f shell has several states in r²SCAN, and a calculation can end in one that is up to 0.1 eV per atom above the lowest, with another gap and another ranking of the magnetic orders. In our tests, r²SCAN's volumes for metals with moments on uranium ran from 4% too small to 7% too large.", "DFT can miss strong correlation in the 5f bands of uranium, so the real states at the Fermi level may be quite different.", "r²SCAN can give a metal moments that are too large, or that the real one lacks, and can choose the wrong order."], "caution": "The crystal's structure or ground state is in some doubt; see the notes after the results.", "values": {"filled_shells": {"U 6d": {"electrons_per_atom": 2.4, "centre_eV": null, "lower_mark_eV": null, "upper_mark_eV": -2.1}, "U 5f": {"electrons_per_atom": 3.0, "centre_eV": -1.02, "lower_mark_eV": -3.5, "upper_mark_eV": -0.5}, "Zr 4d": {"electrons_per_atom": 2.7, "centre_eV": null, "lower_mark_eV": null, "upper_mark_eV": -0.4}, "S 3p": {"electrons_per_atom": 4.7, "centre_eV": -4.11, "lower_mark_eV": -5.5, "upper_mark_eV": -2.8}}, "states_at_the_fermi_level_per_eV_per_atom": 0.35, "mean_states_per_eV_per_atom_in_ranges_from_the_fermi_level": {"−1.5 to 0 eV": 0.24, "−0.3 to 0 eV": 0.26, "0 to 0.3 eV": 0.41, "0 to 1.5 eV": 0.76}, "shares_at_the_fermi_level_percent": {"Zr 4d": 55, "S 3p": 15, "U 6d": 14, "U 5f": 9, "the rest": 6}, "states_at_the_fermi_level_per_eV_per_atom_of_its_element": {"U 6d": 0.54, "U 5f": 0.35, "Zr 4d": 1.04, "S 3p": 0.097}}, "structure": {"cell": {"a": 6.474, "b": 11.319, "c": 6.586, "beta": 109.36}, "sites": [["Li", "4g", 0, 0.1691, 0], ["U", "2c", 0, 0, 0.5], ["Zr", "4h", 0, 0.3353, 0.5], ["S", "4i", 0.265, 0, 0.2519], ["S", "8j", 0.246, 0.323, 0.2556]], "relaxed_in": "r²SCAN", "starting_structure": "a calculated one from the Alexandria database"}, "ground_state": {"method": "r²SCAN", "program": "our DFT code", "energy_above_hull_meV_per_atom": 50, "magnetic_order": "antiferromagnetic"}, "notes_on_the_results": {"notes": ["Part of U 6d lies far down, among the s bands, which pull its lower mark down to −13.9 eV, and can pull its centre too, which comes out at −5.83 eV, so neither is given as a value.", "Part of Zr 4d lies far down, among the s bands, which pull its lower mark down to −10.2 eV, and can pull its centre too, which comes out at −4.19 eV, so neither is given as a value.", "Within 1.5 eV of the Fermi level the density of states, per eV and atom and averaged over about 0.1 eV, is highest (1.19) at +0.95 eV. Unaveraged, it is under 0.002, as in a gap or a very light band, from about −2.38 to −0.78 eV.", "The remaining notes are on the crystal's structure and ground state.", "The ground state's moments on uranium are the spins alone, without the orbital moments that spin–orbit coupling brings. The real moments on uranium, and their order, may be quite different, and in many such metals they vanish."]}, "run_times": {"this_property": ["Our DFT code, r²SCAN single point with density of states (22 atoms, 150 k-points, 704-point k-mesh for the density of states, spin-polarised): 3.2 min on 16 vCPUs (Intel Xeon)."]}}